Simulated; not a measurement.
{"formula": "Mg2Rh3Sn2", "space_group": "R3m", "property": "plasma frequency and Fermi velocity", "method": {"name": "r²SCAN", "program": "The DFT code and BoltzTraP2 26.3.1", "known_error": "In our tests on 28 metals, its plasma frequencies missed the measured ones by 13% in the median and were mostly too high, most of all in the magnets Fe and FeSn, at 1.7 and 2.6 times the measured."}, "notes": ["BoltzTraP2 interpolated the bands from 169 irreducible k-points. The sums over the Fermi surface are at 300 K, without spin–orbit coupling. The plasma frequency is Drude's, unscreened. All electrons are taken to have one mean free path λ, which isn't calculated. Correlations that make electrons heavier are left out."], "structure": {"cell": {"a": 4.432, "c": 21.458}, "sites": [["Mg", "3a", 0, 0, 0], ["Mg", "3a", 0, 0, 0.489], ["Rh", "3a", 0, 0, 0.1243], ["Rh", "3a", 0, 0, 0.616], ["Rh", "3a", 0, 0, 0.8713], ["Sn", "3a", 0, 0, 0.2496], ["Sn", "3a", 0, 0, 0.7431]], "relaxed_in": "r²SCAN", "starting_structure": "a calculated one from the Open Quantum Materials Database"}, "values": {"plasma_frequency_eV": 4.81, "rms_fermi_velocity_1e5_m_per_s": 5.36, "resistivity_times_mean_free_path_1e-16_ohm_m2": 12.3, "lowest_plasma_frequency_eV": 3.78, "highest_plasma_frequency_eV": 5.24, "resistivity_times_mean_free_path_along_best_axis_1e-16_ohm_m2": 10.2, "resistivity_times_mean_free_path_along_worst_axis_1e-16_ohm_m2": 21.0}, "ground_state": {"method": "r²SCAN", "program": "dft", "energy_above_hull_meV_per_atom": 0, "magnetic_order": "none"}, "notes_on_the_results": {"notes": ["The plasma frequency is 5.24 eV in the ab plane and 3.78 along c, with a root mean square of 4.81. On their own k-mesh, these sums have 0.53 states per eV and atom at the Fermi level.", "The resistivity times λ is 10.2 × 10⁻¹⁶ Ω m² in the ab plane and 21.0 along c, with a harmonic mean of 12.3."]}, "run_times": {"this_property": ["r²SCAN single point with band energies, 2 runs (7 atoms, 392 k-points): 20 s (bands at 88 k-points) and 31 s (bands at 169 k-points) on 4 vCPUs (AMD EPYC).", "r²SCAN single point with band energies (7 atoms, 392 k-points, bands at 320 k-points): 15 s on 16 vCPUs (AMD EPYC).", "BoltzTraP2, band interpolation and Boltzmann transport, 2 runs (7 atoms, 4 bands): 7 s (88 irreducible k-points) and 7 s (169 irreducible k-points) on 4 vCPUs (Intel Xeon).", "Together these used 8.3 vCPU-minutes."]}}